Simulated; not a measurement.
{"formula": "Y6InP2S3", "space_group": "C2/m", "property": "optical response and colour of a metal", "method": {"name": "r²SCAN", "program": "dft", "known_error": "In our tests on 21 metals, its reflectance near 633 nm missed the measured one by 4 percentage points in the median, but by 19 to 28 in copper, TiN and AuAl₂, and in an earlier test by 38 in VN."}, "notes": ["The spectrum is that of independent particles, without local fields or spin–orbit coupling. The free electrons' damping isn't calculated, but taken as 0.1 eV. The transitions between bands are smeared by 0.1 eV, and their lifetimes, which would smooth peaks and dips, are left out.", "A reflectance is a flat surface's at normal incidence, and the colour is that of its mirror reflection in daylight. They and ε are means over polarisations. The film is free-standing and has that mean ε, and the sunlight is AM1.5G. The sphere is far smaller than the wavelength, and a value for a range is a mean over photon energy.", "The lowest plasmon is taken as the first energy at which ε₁ rises through zero with an ε₂ under 2, or under 5 if that zero is sharp. The strongest peak of energy loss can lie far higher. Over 8 eV ε₁ often grazes zero, so the plasmon can be many eV wide, and another zero could have counted. Its energy hasn't been tested against measurement."], "values": {"unscreened_plasma_energy_of_free_electrons_eV": 3.18, "least_unscreened_plasma_energy_over_polarisations_eV": 2.99, "polarisation_of_plasmon_and_onset": "in the direction in which the crystal conducts best", "lowest_plasmon_eV": 16.43, "interband_onset_eV": null, "reflectance_percent": {"450 nm": 29, "550 nm": 30, "633 nm": 35, "650 nm": 37}, "permittivity_at_633_nm": {"ε1": 0.98, "ε2": 7.4}, "interband_ε2": {"0.5 eV": 29, "0.75 eV": 18, "1 eV": 16, "1.25 eV": 14, "1.5 eV": 11, "2 eV": 7.0, "3 eV": 6.8, "5 eV": 6.8}, "colour_CIELAB": {"L*": 62, "a*": 4, "b*": 2, "C*": 5}, "sunlight_absorbed_by_an_opaque_piece_percent": 58, "daylight_through_a_10_nm_film_percent": 52, "width_of_hyperbolic_range_eV": 0.0, "absorption_of_a_small_sphere_in_water_um2_per_um3": {"400 to 700 nm": 21, "700 to 1350 nm": 11}, "mean_interband_ε2_from_800_to_2500_nm": 16}, "structure": {"cell": {"a": 17.638, "b": 3.969, "c": 8.177, "beta": 103.17}, "sites": [["Y", "4i", 0.1702, 0, 0.5778], ["Y", "4i", 0.1711, 0, 0.0936], ["Y", "4i", 0.4982, 0, 0.7318], ["In", "2a", 0, 0, 0], ["P", "4i", 0.332, 0, 0.6634], ["S", "2c", 0, 0, 0.5], ["S", "4i", 0.3318, 0, 0.1692]], "relaxed_in": "r²SCAN", "starting_structure": "a calculated one from the Alexandria database"}, "ground_state": {"method": "r²SCAN", "program": "dft", "energy_above_hull_meV_per_atom": 81, "magnetic_order": "none"}, "notes_on_the_results": {"notes": ["The free electrons' plasma energy is 3.18 eV (3.3 at 38° from c, 3.2 along b and 3.0 at 25° from a). The plasmon is given for light polarised in the direction in which the crystal conducts best. That polarisation's ε₁ first rises through zero at 1.89 eV, but with an ε₂ of 8.2 that is too damped to count as a plasmon. The lowest zero that is sharp, or has little loss, is the plasmon at 16.43 eV.", "Up to 8 eV, the mean ε₂ of the transitions between bands has a local peak of 7.1 at 5.7 eV. For light polarised in the direction in which the crystal conducts best, the ε₂ of the transitions between bands is already over 1 at 0.3 eV, the lowest energy that is looked at, so no onset is given. A clear window, in which it stays under 1 just above the plasmon, is looked for only where the plasmon lies under 5 eV.", "The absorption of a small sphere of it in water has no strong, clear peak between 0.5 and 5 eV. The sphere's plasmon needs ε₁ near −3.5 and a small ε₂.", "From 6.62 eV to 7.40 eV, ε₁ is negative for one polarisation and positive for another, and that is the widest of several such stretches. But to count as hyperbolic it has to be larger in size than ε₂ in both, and no such range is 0.05 eV wide. Within that stretch it comes nearest at 7.19 eV, where ε is −0.59 + 6.3i at 49° from c and 0.65 + 6.8i at 36° from a."]}, "run_times": {"this_property": ["r²SCAN single point with independent-particle optics (12 atoms, 240 k-points, 120-point k-mesh for the optics, 163 bands, k·p interpolation between the k-points): 49 s on 16 vCPUs (AMD EPYC)."]}}